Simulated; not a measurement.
{"formula": "V4O7", "space_group": "P-1", "property": "the elastic constants, and the bulk, shear and Young's moduli, in a hybrid", "method": {"name": "small strains in a hybrid, starting from the crystal as relaxed in HSEsol", "program": "dft", "run_in": "HSEsol", "as_run": ["The DFT code strained the relaxed crystal in HSEsol. Its stresses aren't corrected for its coarse k-mesh, since r²SCAN may not hold this insulator's state."], "in_general": "The crystal is strained slightly along each independent direction, in the hybrid that relaxed it and its own magnetic order. Each cell's atoms are relaxed on a coarse k-mesh, and r²SCAN's change of stress on a fine one corrects for that, except in a magnetic or correlated insulator, or where a strain nearly closes r²SCAN's gap. The moduli are Hill's means at 0 K. The DFT code relaxes the crystal and each strained cell's atoms, and gives the stresses. Our own scripts combine them and fit the constants."}, "caution": "Some of these results are doubtful; see the notes after them.", "structure": {"cell": {"a": 5.479, "b": 6.778, "c": 6.903, "alpha": 63.49, "beta": 71.33, "gamma": 76.2}, "sites": [["V", "2i", 0.1858, 0.0998, 0.2577], ["V", "2i", 0.1877, 0.1042, 0.7537], ["V", "2i", 0.2701, 0.6349, 0.5912], ["V", "2i", 0.2843, 0.6285, 0.0857], ["O", "2i", 0.0284, 0.1692, 0.0154], ["O", "2i", 0.0896, 0.4077, 0.2506], ["O", "2i", 0.1644, 0.7745, 0.3009], ["O", "2i", 0.201, 0.946, 0.5728], ["O", "2i", 0.3579, 0.3278, 0.5935], ["O", "2i", 0.4011, 0.5248, 0.8486], ["O", "2i", 0.4518, 0.8886, 0.8722]], "relaxed_in": "HSEsol", "starting_structure": "a measured one from the Crystallography Open Database"}, "values": {"bulk_modulus_in_GPa": 232, "shear_modulus_in_GPa": 102, "Young's_modulus_in_GPa": 266}, "notes_on_the_results": {"notes": ["The DFT code strained the relaxed crystal in HSEsol. Its stresses aren't corrected for its coarse k-mesh, since r²SCAN may not hold this insulator's state.", "Elastic constants in GPa (atoms relaxed under strains of about 1%, x along a and y in the plane of a and b): C₁₁ = 360, C₁₂ = 148, C₁₃ = 185, C₂₂ = 387, C₂₃ = 153, C₃₃ = 382, C₄₄ = 97.7, C₅₅ = 124, C₆₆ = 89.0, C₁₄ = −15.5, C₁₅ = −31.2, C₁₆ = −11.4, C₂₄ = −10.9, C₂₅ = −15.3, C₂₆ = −0.4, C₃₄ = 10.8, C₃₅ = 17.5, C₃₆ = 6.2, C₄₅ = 0.5, C₄₆ = 3.4, C₅₆ = −11.4.", "A polycrystal, by Hill's mean: bulk modulus 232 GPa, shear modulus 102 GPa, Young's modulus 266 GPa, Poisson's ratio 0.31."]}, "run_times": {"this_calculation": ["HSEsol relaxation in a fixed cell for the elastic constants, 13 runs (44 atoms, 16 k-points, spin-polarised): from 33 min (7 steps) to 2.0 h (12 steps) on 32 vCPUs, summing to 13 h."]}}